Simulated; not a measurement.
{"formula": "BaSnP2Se8", "space_group": "P-3", "property": "Mössbauer parameters", "of": {"nucleus": "119Sn"}, "method": {"name": "r²SCAN+rVV10", "program": "dft", "known_error": "In our tests its isomer shifts missed 27 measured ones by 0.12 mm/s on average, and its splittings were typically a quarter off, and too large for tin(II)."}, "notes": ["The parameters are for atoms at rest. Velocities are for the γ ray of 23.87 keV. The splitting has the sign of eQVzz, for the excited level's tabulated quadrupole moment Q of −132 mb (Stone, IAEA, INDC(NDS)-0833, 2021).", "The isomer shift is against CaSnO₃ or SnO₂, from the density at the nucleus by a straight line that is fitted to the measured shifts of 27 sites. How well it ranks similar crystals hasn't been tested.", "Spin–orbit coupling is left out, which can move the gradients at and beside Sn. In our tests it moved some heavy elements' by next to nothing, and Bi's in Bi₂Se₃ by over half."], "caution": "The crystal's structure or ground state is in some doubt; see the notes after the results.", "structure": {"cell": {"a": 6.276, "c": 9.276}, "sites": [["Ba", "1a", 0, 0, 0], ["Sn", "1b", 0, 0, 0.5], ["P", "2d", "1/3", "2/3", 0.252], ["Se", "2d", "1/3", "2/3", 0.0204], ["Se", "6g", 0.0174, 0.3478, 0.6835]], "relaxed_in": "r²SCAN+rVV10", "starting_structure": "a calculated one from the Alexandria database"}, "values": {"sites": {"Sn": {"isomer_shift_mm_per_s": 1.75, "quadrupole_splitting_mm_per_s": 0.04, "Vzz_1e21_V_per_m2": -0.52, "asymmetry": 0, "Vzz_axis": "along c"}}}, "ground_state": {"method": "r²SCAN+rVV10", "program": "dft", "energy_above_hull_meV_per_atom": 84, "magnetic_order": "none"}, "notes_on_the_results": {"notes": ["By Löwdin's projections, Sn's valence shell holds 1.33 s and 2.04 p electrons, of which the p orbital along the axis of Vzz holds 0.68 electrons, and the two across it 0.68 each on average. These counts move charge from anions to cations, so they compare only between sites with like neighbours, and to about 0.03 electron. In our tests an imbalance of under 0.2 electron followed the gradient poorly. In a few test crystals an s electron was worth about +3.6 mm/s of shift, and a p electron −0.4.", "The remaining notes are on the crystal's structure and ground state.", "In r²SCAN+rVV10, a gap as narrow as this crystal's is often half the real one, or less."]}, "run_times": {"this_property": ["r²SCAN+rVV10 single point with electric field gradients (12 atoms, 150 k-points): 10 s on 16 vCPUs (AMD EPYC).", "r²SCAN+rVV10 single point (12 atoms, 150 k-points): 13 s on 16 vCPUs (AMD EPYC).", "Together these used 6.1 vCPU-minutes."]}}